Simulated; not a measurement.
{"formula": "Mg9InAl2", "space_group": "P4/mmm", "property": "orbital make-up of the electronic states", "method": {"name": "r²SCAN, with Löwdin's projections of the states", "program": "our DFT code", "known_error": "In our tests on 61 crystals, our DFT code and VASP agreed within 0.05 eV on a centre and 1 point on a share nine times in ten, but another choice of orbitals often changes a share by 10 to 60% of itself, and typically moves a centre by 0.1 eV, or by 0.3 for an early metal's d and 0.7 for a metal's p."}, "notes": ["Our DFT code projects the states on free atoms' orbitals, made orthogonal by Löwdin's method, and our own script averages over energy, so counts and shares are approximate.", "A shell's centre is the mean energy of the middle 80% of its filled states, over all its element's atoms, and its marks are the means around their 10% and 90% points. Its count includes its share of the bonds, so a formally empty shell has one too.", "Energies are from the Fermi level, and states are counted down to −17 eV. A shell may have gaps between its marks, so its centre is a mean and needn't be a level. Weight in a distant band can pull a mark far out, and the centre too.", "Densities of states are of both spins, and are converged to about 5%, except beside narrow peaks and in dips. Those at the Fermi level are averaged over about 0.1 eV, so beside a steep edge they take in its tail.", "These states are calculated without spin–orbit coupling, which would split In 5p."], "caution": "Some of these results are doubtful; see the notes after them.", "values": {"filled_shells": {"In 5s": {"electrons_per_atom": 1.7, "centre_eV": -5.62, "lower_mark_eV": -7.8, "upper_mark_eV": -1.9}, "In 5p": {"electrons_per_atom": 3.5, "centre_eV": -2.52, "lower_mark_eV": -5.3, "upper_mark_eV": -0.5}, "Al 3p": {"electrons_per_atom": 3.5, "centre_eV": -2.43, "lower_mark_eV": -5.2, "upper_mark_eV": -0.5}}, "states_at_the_fermi_level_per_eV_per_atom": 0.4, "mean_states_per_eV_per_atom_in_ranges_from_the_fermi_level": {"−1.5 to 0 eV": 0.38, "−0.3 to 0 eV": 0.36, "0 to 0.3 eV": 0.4, "0 to 1.5 eV": 0.38}, "shares_at_the_fermi_level_percent": {"Al 3p": 29, "In 5p": 14, "In 5s": 1, "the rest": 56}, "states_at_the_fermi_level_per_eV_per_atom_of_its_element": {"In 5s": 0.066, "In 5p": 0.68, "Al 3p": 0.69}}, "structure": {"cell": {"a": 4.388, "c": 13.198}, "sites": [["Mg", "1a", 0, 0, 0], ["Mg", "2e", 0, 0.5, 0.5], ["Mg", "2g", 0, 0, 0.336], ["Mg", "4i", 0, 0.5, 0.173], ["In", "1c", 0.5, 0.5, 0], ["Al", "2h", 0.5, 0.5, 0.3357]], "relaxed_in": "r²SCAN", "starting_structure": "a calculated one from the Alexandria database"}, "ground_state": {"method": "r²SCAN", "program": "our DFT code", "energy_above_hull_meV_per_atom": 17, "magnetic_order": "none"}, "notes_on_the_results": {"notes": ["Within 1.5 eV of the Fermi level the density of states, per eV and atom and averaged over about 0.1 eV, is highest (0.43) at +0.85 eV. Within 1.5 eV of the Fermi level it is lowest (0.31) at +1.25 eV.", "The rest of the states lies in shells that aren't named, such as most elements' outer s, or in no orbital, as between the atoms. At the Fermi level it is so large that the named shells are a poor description. Most metals' empty p shells aren't projected on, so their neighbours' counts and shares take in part of that weight."]}, "run_times": {"this_property": ["Our DFT code, r²SCAN single point with density of states (12 atoms, 192 k-points, 1,125-point k-mesh for the density of states): 14 s on 16 vCPUs (AMD EPYC)."]}}